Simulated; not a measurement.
{"material": "amorphous In₀.₅Mg₀.₅O₀.₇₆N₀.₃₃ on GaN", "family": "amorphous insulators on GaN and silicon carbide", "design": {"channel": "GaN", "host": "Mg", "guest": "In", "share": 0.5, "nitrogen": 0.3}, "what": "one periodic stack of amorphous In₀.₅Mg₀.₅O₀.₇₆N₀.₃₃ and GaN(0001), with two interfaces", "formula": "Ga120In33Mg33H18N143O57", "method": "Quenched from the melt with the learned potential PET-MAD, and partly relaxed in r²SCAN with the channel's inner planes held. The barriers use this stack's line-up, HSE06 edges for the channel, and dielectric-dependent PBE0 edges for the vibrating glass. The channel is two mirrored halves, whose backs are capped with hydrogen and face each other across a gap.", "check_against_measurements": {"summary": "Barriers for holes were compared with 18 photoemission values from three groups, mostly of simple oxides on GaN. A change of insulator within one group's values was 0.63 eV off, against 1.03 eV for predicting no change, but among the metal oxides alone it was hardly better than predicting no change. Barriers for electrons failed the same check (1.6 eV off, no better than no change), and oxynitrides, the interface's own dipole and the other properties are unchecked.", "properties": {"barrier for holes": {"bar": "missed, with an error in a change of 0.63 eV, where 0.5 was allowed and predicting no change gives 1.03", "least_change_taken_as_resolved": "0.65 eV"}}, "failed": {"barrier for electrons": "an error in a change of 1.63 eV, against a bar of 0.50 and 1.60 for predicting no change"}}, "known_limit": "Against 12 measured cases on GaN and SiC, ten of this method's conduction edges were within about 0.8 eV, as often high as low. MgO's was about 3 eV too low, and that of an oxide of Al and Ti 1.5 eV too high. So a change in the barrier for electrons between insulators was no better than predicting none.", "caveats": ["By our own rule, a cell is partly crystallised if its cations' strongest Bragg peak is over half a perfect crystal's. Glassy ones have 0.15 to 0.4 of it, and some lie between.", "The hybrid's gaps of these glasses can miss those of real films by about 2 eV either way. Silica's is 9.9 eV against a measured 8.9 (Afanas'ev and Stesmans, 2000), and MgO's barriers on GaN are 2.3 eV for holes and 0.1 for electrons, against a measured 1.2 and 2.8 (Supardan and colleagues, 2019)."], "why_null": "On GaN, this method put the conduction edge about 3 eV too low for MgO, and 1.5 eV too high for an oxide of Al and Ti, so it gives no barrier for electrons for insulators like those.", "against_photoemission": "This very pair wasn't compared. In the check's MgO on GaN, the insulator's conduction edge over the channel's valence edge is 2.91 eV below one group's measured value, and the barrier for holes is 1.12 eV above one group's measured value. Nitrogen moves the valence edge, and this design may miss by another amount.", "quench_ps": 13.8, "partly_crystallised": false, "strongest_bragg_peak_of_the_cations": 0.306, "barriers_ev": {"electrons": null, "holes": 0.25}, "r2scan_gap_at_one_k_point_ev": 0.147, "largest_force_left_ev_angstrom": 0.078, "structure_from_learned_potential": {"lattice_angstrom": [[9.567, 5.524, 0.0], [-9.567, 5.524, 0.0], [0.0, 0.0, 49.811]], "sites_fractional": [["Ga", 0.9948, 0.4925, 0.5622], ["Ga", 0.1659, 0.8287, 0.563], ["Ga", 0.9982, 0.9939, 0.5641], ["Ga", 0.1667, 0.3282, 0.5638], ["Ga", 0.3329, 0.6611, 0.5641], ["Ga", 0.3322, 0.1634, 0.5638], ["Ga", 0.4991, 0.4928, 0.5634], ["Ga", 0.6673, 0.8282, 0.5649], ["Ga", 0.4985, 0.9937, 0.5642], ["Ga", 0.6648, 0.3256, 0.5641], ["Ga", 0.8328, 0.6614, 0.5656], ["Ga", 0.8296, 0.1579, 0.5623], ["N", 0.1651, 0.6609, 0.5507], ["N", 0.3321, 0.9957, 0.5505], ["N", 0.1647, 0.1617, 0.5505], ["N", 0.3326, 0.495, 0.5506], ["N", 0.499, 0.8272, 0.5511], ["N", 0.4995, 0.3275, 0.5502], ["N", 0.6653, 0.6606, 0.5508], ["N", 0.8329, 0.9938, 0.55], ["N", 0.6642, 0.16, 0.5501], ["N", 0.8297, 0.4936, 0.5502], ["N", 0.9994, 0.8283, 0.5506], ["N", 0.9988, 0.327, 0.5505], ["Ga", 0.1668, 0.6661, 0.5114], ["Ga", 0.3335, 0.9998, 0.5116], ["Ga", 0.1663, 0.1658, 0.5116], ["Ga", 0.3335, 0.4994, 0.5116], ["Ga", 0.5004, 0.8327, 0.5119], ["Ga", 0.5002, 0.3327, 0.5114], ["Ga", 0.6669, 0.6661, 0.512], ["Ga", 0.8333, 0.9986, 0.5114], ["Ga", 0.6661, 0.166, 0.5114], ["Ga", 0.8323, 0.4996, 0.5115], ["Ga", 0.9994, 0.8325, 0.5117], ["Ga", 0.0, 0.3322, 0.5113], ["N", 0.0, 0.5, 0.4983], ["N", 0.1667, 0.8333, 0.4983], ["N", 0.0, 0.0, 0.4983], ["N", 0.1667, 0.3333, 0.4983], ["N", 0.3333, 0.6667, 0.4983], ["N", 0.3333, 0.1667, 0.4983], ["N", 0.5, 0.5, 0.4983], ["N", 0.6667, 0.8333, 0.4983], ["N", 0.5, 0.0, 0.4983], ["N", 0.6667, 0.3333, 0.4983], ["N", 0.8333, 0.6667, 0.4983], ["N", 0.8333, 0.1667, 0.4983], ["Ga", 0.0, 0.5, 0.459], ["Ga", 0.1667, 0.8333, 0.459], ["Ga", 0.0, 0.0, 0.459], ["Ga", 0.1667, 0.3333, 0.459], ["Ga", 0.3333, 0.6667, 0.459], ["Ga", 0.3333, 0.1667, 0.459], ["Ga", 0.5, 0.5, 0.459], ["Ga", 0.6667, 0.8333, 0.459], ["Ga", 0.5, 0.0, 0.459], ["Ga", 0.6667, 0.3333, 0.459], ["Ga", 0.8333, 0.6667, 0.459], ["Ga", 0.8333, 0.1667, 0.459], ["N", 0.1667, 0.6667, 0.4461], ["N", 0.3333, 1.0, 0.4461], ["N", 0.1667, 0.1667, 0.4461], ["N", 0.3333, 0.5, 0.4461], ["N", 0.5, 0.8333, 0.4461], ["N", 0.5, 0.3333, 0.4461], ["N", 0.6667, 0.6667, 0.4461], ["N", 0.8333, 1.0, 0.4461], ["N", 0.6667, 0.1667, 0.4461], ["N", 0.8333, 0.5, 0.4461], ["N", 0.0, 0.8333, 0.4461], ["N", 1.0, 0.3333, 0.4461], ["Ga", 0.1667, 0.6667, 0.4069], ["Ga", 0.3333, 1.0, 0.4069], ["Ga", 0.1667, 0.1667, 0.4069], ["Ga", 0.3333, 0.5, 0.4069], ["Ga", 0.5, 0.8333, 0.4069], ["Ga", 0.5, 0.3333, 0.4069], ["Ga", 0.6667, 0.6667, 0.4069], ["Ga", 0.8333, 1.0, 0.4069], ["Ga", 0.6667, 0.1667, 0.4069], ["Ga", 0.8333, 0.5, 0.4069], ["Ga", 0.0, 0.8333, 0.4069], ["Ga", 1.0, 0.3333, 0.4069], ["N", 0.0, 0.5, 0.394], ["N", 0.1667, 0.8333, 0.394], ["N", 0.0, 0.0, 0.394], ["N", 0.1667, 0.3333, 0.394], ["N", 0.3333, 0.6667, 0.394], ["N", 0.3333, 0.1667, 0.394], ["N", 0.5, 0.5, 0.394], ["N", 0.6667, 0.8333, 0.394], ["N", 0.5, 0.0, 0.394], ["N", 0.6667, 0.3333, 0.394], ["N", 0.8333, 0.6667, 0.394], ["N", 0.8333, 0.1667, 0.394], ["Ga", 0.0, 0.5, 0.3547], ["Ga", 0.1667, 0.8333, 0.3547], ["Ga", 0.0, 0.0, 0.3547], ["Ga", 0.1667, 0.3333, 0.3547], ["Ga", 0.3333, 0.6667, 0.3547], ["Ga", 0.3333, 0.1667, 0.3547], ["Ga", 0.5, 0.5, 0.3547], ["Ga", 0.6667, 0.8333, 0.3547], ["Ga", 0.5, 0.0, 0.3547], ["Ga", 0.6667, 0.3333, 0.3547], ["Ga", 0.8333, 0.6667, 0.3547], ["Ga", 0.8333, 0.1667, 0.3547], ["N", 0.1667, 0.6667, 0.3419], ["N", 0.3333, 1.0, 0.3419], ["N", 0.1667, 0.1667, 0.3419], ["N", 0.3333, 0.5, 0.3419], ["N", 0.5, 0.8333, 0.3419], ["N", 0.5, 0.3333, 0.3419], ["N", 0.6667, 0.6667, 0.3419], ["N", 0.8333, 1.0, 0.3419], ["N", 0.6667, 0.1667, 0.3419], ["N", 0.8333, 0.5, 0.3419], ["N", 0.0, 0.8333, 0.3419], ["N", 1.0, 0.3333, 0.3419], ["H", 0.3333, 1.0, 0.3214], ["H", 0.1667, 0.1667, 0.3214], ["H", 0.3333, 0.5, 0.3214], ["H", 0.5, 0.8333, 0.3214], ["H", 0.6667, 0.6667, 0.3214], ["H", 0.6667, 0.1667, 0.3214], ["H", 0.8333, 0.5, 0.3214], ["H", 0.0, 0.8333, 0.3214], ["H", 1.0, 0.3333, 0.3214], ["Ga", 0.0032, 0.5001, 0.9991], ["Ga", 0.1625, 0.8314, 0.9982], ["Ga", 0.0025, 0.0051, 0.9972], ["Ga", 0.1706, 0.3349, 0.9995], ["Ga", 0.3342, 0.6664, 0.9994], ["Ga", 0.3317, 0.1658, 0.9987], ["Ga", 0.5039, 0.5034, 0.0006], ["Ga", 0.6681, 0.8361, 0.0009], ["Ga", 0.4954, 0.0018, 0.9995], ["Ga", 0.6681, 0.3341, 0.0078], ["Ga", 0.8324, 0.6657, 0.9983], ["Ga", 0.8326, 0.1713, 0.0006], ["N", 0.1676, 0.6665, 0.0124], ["N", 0.3297, 0.9999, 0.0127], ["N", 0.1685, 0.1682, 0.0124], ["N", 0.3365, 0.5019, 0.0129], ["N", 0.4992, 0.8358, 0.0123], ["N", 0.4994, 0.3334, 0.0129], ["N", 0.6682, 0.6688, 0.0131], ["N", 0.8351, 0.0033, 0.0127], ["N", 0.6617, 0.1645, 0.0144], ["N", 0.837, 0.5006, 0.0131], ["N", 0.9973, 0.8348, 0.0122], ["N", 0.0044, 0.3364, 0.0132], ["Ga", 0.1671, 0.6673, 0.0516], ["Ga", 0.3323, 0.9996, 0.0516], ["Ga", 0.1661, 0.1662, 0.0515], ["Ga", 0.3331, 0.5003, 0.052], ["Ga", 0.4997, 0.8334, 0.0518], ["Ga", 0.4974, 0.3328, 0.0528], ["Ga", 0.6676, 0.6673, 0.052], ["Ga", 0.8346, 0.0003, 0.0517], ["Ga", 0.666, 0.1641, 0.0533], ["Ga", 0.8365, 0.5028, 0.0528], ["Ga", 0.0002, 0.8345, 0.0511], ["Ga", 0.0011, 0.3341, 0.0519], ["N", 0.0, 0.5, 0.065], ["N", 0.1667, 0.8333, 0.065], ["N", 0.0, 0.0, 0.065], ["N", 0.1667, 0.3333, 0.065], ["N", 0.3333, 0.6667, 0.065], ["N", 0.3333, 0.1667, 0.065], ["N", 0.5, 0.5, 0.065], ["N", 0.6667, 0.8333, 0.065], ["N", 0.5, 0.0, 0.065], ["N", 0.6667, 0.3333, 0.065], ["N", 0.8333, 0.6667, 0.065], ["N", 0.8333, 0.1667, 0.065], ["Ga", 0.0, 0.5, 0.1043], ["Ga", 0.1667, 0.8333, 0.1043], ["Ga", 0.0, 0.0, 0.1043], ["Ga", 0.1667, 0.3333, 0.1043], ["Ga", 0.3333, 0.6667, 0.1043], ["Ga", 0.3333, 0.1667, 0.1043], ["Ga", 0.5, 0.5, 0.1043], ["Ga", 0.6667, 0.8333, 0.1043], ["Ga", 0.5, 0.0, 0.1043], ["Ga", 0.6667, 0.3333, 0.1043], ["Ga", 0.8333, 0.6667, 0.1043], ["Ga", 0.8333, 0.1667, 0.1043], ["N", 0.1667, 0.6667, 0.1171], ["N", 0.3333, 1.0, 0.1171], ["N", 0.1667, 0.1667, 0.1171], ["N", 0.3333, 0.5, 0.1171], ["N", 0.5, 0.8333, 0.1171], ["N", 0.5, 0.3333, 0.1171], ["N", 0.6667, 0.6667, 0.1171], ["N", 0.8333, 1.0, 0.1171], ["N", 0.6667, 0.1667, 0.1171], ["N", 0.8333, 0.5, 0.1171], ["N", 0.0, 0.8333, 0.1171], ["N", 1.0, 0.3333, 0.1171], ["Ga", 0.1667, 0.6667, 0.1564], ["Ga", 0.3333, 1.0, 0.1564], ["Ga", 0.1667, 0.1667, 0.1564], ["Ga", 0.3333, 0.5, 0.1564], ["Ga", 0.5, 0.8333, 0.1564], ["Ga", 0.5, 0.3333, 0.1564], ["Ga", 0.6667, 0.6667, 0.1564], ["Ga", 0.8333, 1.0, 0.1564], ["Ga", 0.6667, 0.1667, 0.1564], ["Ga", 0.8333, 0.5, 0.1564], ["Ga", 0.0, 0.8333, 0.1564], ["Ga", 1.0, 0.3333, 0.1564], ["N", 0.0, 0.5, 0.1693], ["N", 0.1667, 0.8333, 0.1693], ["N", 0.0, 0.0, 0.1693], ["N", 0.1667, 0.3333, 0.1693], ["N", 0.3333, 0.6667, 0.1693], ["N", 0.3333, 0.1667, 0.1693], ["N", 0.5, 0.5, 0.1693], ["N", 0.6667, 0.8333, 0.1693], ["N", 0.5, 0.0, 0.1693], ["N", 0.6667, 0.3333, 0.1693], ["N", 0.8333, 0.6667, 0.1693], ["N", 0.8333, 0.1667, 0.1693], ["Ga", 0.0, 0.5, 0.2086], ["Ga", 0.1667, 0.8333, 0.2086], ["Ga", 0.0, 0.0, 0.2086], ["Ga", 0.1667, 0.3333, 0.2086], ["Ga", 0.3333, 0.6667, 0.2086], ["Ga", 0.3333, 0.1667, 0.2086], ["Ga", 0.5, 0.5, 0.2086], ["Ga", 0.6667, 0.8333, 0.2086], ["Ga", 0.5, 0.0, 0.2086], ["Ga", 0.6667, 0.3333, 0.2086], ["Ga", 0.8333, 0.6667, 0.2086], ["Ga", 0.8333, 0.1667, 0.2086], ["N", 0.1667, 0.6667, 0.2214], ["N", 0.3333, 1.0, 0.2214], ["N", 0.1667, 0.1667, 0.2214], ["N", 0.3333, 0.5, 0.2214], ["N", 0.5, 0.8333, 0.2214], ["N", 0.5, 0.3333, 0.2214], ["N", 0.6667, 0.6667, 0.2214], ["N", 0.8333, 1.0, 0.2214], ["N", 0.6667, 0.1667, 0.2214], ["N", 0.8333, 0.5, 0.2214], ["N", 0.0, 0.8333, 0.2214], ["N", 1.0, 0.3333, 0.2214], ["H", 0.3333, 1.0, 0.2419], ["H", 0.1667, 0.1667, 0.2419], ["H", 0.3333, 0.5, 0.2419], ["H", 0.5, 0.8333, 0.2419], ["H", 0.6667, 0.6667, 0.2419], ["H", 0.6667, 0.1667, 0.2419], ["H", 0.8333, 0.5, 0.2419], ["H", 0.0, 0.8333, 0.2419], ["H", 1.0, 0.3333, 0.2419], ["O", 0.3809, 0.6074, 0.8681], ["In", 0.6597, 0.8139, 0.6711], ["In", 0.1837, 0.4157, 0.7715], ["Mg", 0.3356, 0.0073, 0.6172], ["O", 0.6604, 0.0115, 0.9209], ["O", 0.148, 0.4739, 0.6477], ["Mg", 0.855, 0.5055, 0.9392], ["In", 0.5456, 0.6645, 0.7955], ["In", 0.3362, 0.4926, 0.6258], ["N", 0.8393, 0.6511, 0.6028], ["Mg", 0.158, 0.8922, 0.8241], ["N", 0.5361, 0.8654, 0.8039], ["O", 0.3313, 0.1665, 0.6005], ["O", 0.8449, 0.0346, 0.8186], ["In", 0.8715, 0.3641, 0.8371], ["Mg", 0.8379, 0.6394, 0.6695], ["In", 0.9777, 0.0574, 0.7197], ["O", 0.5359, 0.3863, 0.8034], ["N", 0.8211, 0.1938, 0.9644], ["In", 0.1601, 0.1685, 0.9297], ["Mg", 0.0059, 0.3273, 0.9494], ["O", 0.3155, 0.6413, 0.6012], ["In", 0.6532, 0.1305, 0.6248], ["N", 0.3135, 0.3067, 0.654], ["N", 0.4647, 0.2681, 0.7024], ["N", 0.0924, 0.4505, 0.8482], ["Mg", 0.1659, 0.1529, 0.6218], ["O", 0.6606, 0.8364, 0.9631], ["In", 0.5058, 0.0556, 0.8363], ["In", 0.2826, 0.6643, 0.8388], ["O", 0.3653, 0.8213, 0.9159], ["Mg", 0.7009, 0.7091, 0.881], ["Mg", 0.4721, 0.5999, 0.7323], ["In", 0.3456, 0.2105, 0.7953], ["O", 0.024, 0.6003, 0.9095], ["Mg", 0.6747, 0.8626, 0.7394], ["In", 0.6668, 0.6533, 0.621], ["N", 0.1685, 0.6873, 0.756], ["O", 0.0012, 0.3818, 0.7484], ["Mg", 0.3539, 0.5002, 0.9446], ["O", 0.49, 0.0111, 0.9623], ["Mg", 0.5491, 0.463, 0.84], ["O", 0.1663, 0.3226, 0.6011], ["N", 0.2207, 0.0113, 0.9047], ["In", 0.331, 0.1132, 0.6727], ["O", 0.8284, 0.5318, 0.7573], ["O", 0.3723, 0.1512, 0.7577], ["In", 0.2923, 0.2331, 0.7287], ["O", 0.9844, 0.4789, 0.5996], ["N", 0.1635, 0.2318, 0.7961], ["O", 0.6666, 0.1932, 0.7595], ["Mg", 0.7332, 0.5863, 0.7305], ["N", 0.6588, 0.6796, 0.8327], ["Mg", 0.8377, 0.9921, 0.6217], ["In", 0.2827, 0.7716, 0.7204], ["N", 0.157, 0.8321, 0.961], ["In", 0.2103, 0.3661, 0.8309], ["O", 0.0085, 0.4992, 0.9611], ["Mg", 0.1315, 0.289, 0.6669], ["Mg", 0.9831, 0.829, 0.9473], ["O", 0.6902, 0.8321, 0.6009], ["Mg", 0.9797, 0.5438, 0.7314], ["In", 0.0233, 0.6592, 0.7842], ["O", 0.9959, 0.1495, 0.6439], ["O", 0.0054, 0.8562, 0.7976], ["O", 0.4027, 0.8724, 0.8601], ["In", 0.1836, 0.6849, 0.9405], ["O", 0.4928, 0.1526, 0.8754], ["N", 0.0001, 0.2221, 0.9125], ["O", 0.8569, 0.7761, 0.9099], ["O", 0.637, 0.6781, 0.7578], ["Mg", 0.6493, 0.3324, 0.8888], ["O", 0.3204, 0.0763, 0.8289], ["Mg", 0.01, 0.5038, 0.6706], ["O", 0.8486, 0.5412, 0.7018], ["Mg", 0.3142, 0.0008, 0.9455], ["O", 0.3459, 0.6641, 0.9614], ["O", 0.0172, 0.8079, 0.8525], ["O", 0.1813, 0.3504, 0.9624], ["O", 0.2137, 0.7626, 0.8117], ["In", 0.6851, 0.3265, 0.677], ["O", 0.6096, 0.6142, 0.7055], ["N", 0.5111, 0.6334, 0.651], ["N", 0.8444, 0.0435, 0.7568], ["O", 0.691, 0.8921, 0.8736], ["In", 0.7053, 0.3704, 0.7862], ["O", 0.1768, 0.8277, 0.6009], ["O", 0.0042, 0.9955, 0.6013], ["O", 0.6609, 0.3135, 0.601], ["Mg", 0.829, 0.215, 0.7371], ["O", 0.8219, 0.1427, 0.5994], ["Mg", 0.6826, 0.8778, 0.8345], ["O", 0.701, 0.9979, 0.6502], ["O", 0.6185, 0.4924, 0.8781], ["In", 0.0306, 0.4098, 0.8891], ["Mg", 0.3202, 0.1568, 0.8674], ["In", 0.1527, 0.6456, 0.6201], ["In", 0.9747, 0.035, 0.7887], ["In", 0.0014, 0.8268, 0.624], ["In", 0.851, 0.7004, 0.8249], ["Mg", 0.3748, 0.9642, 0.8911], ["In", 0.9842, 0.3089, 0.6213], ["In", 0.4981, 0.4619, 0.6751], ["Mg", 0.3421, 0.7597, 0.7817], ["Mg", 0.8233, 0.1459, 0.6756], ["Mg", 0.6562, 0.1629, 0.9431], ["N", 0.8122, 0.2983, 0.8784], ["N", 0.0039, 0.0139, 0.9585], ["Mg", 0.4872, 0.3377, 0.9418], ["O", 0.3453, 0.1757, 0.9614], ["N", 0.2915, 0.4188, 0.7359], ["O", 0.7093, 0.1925, 0.7047], ["N", 0.3191, 0.5548, 0.8027], ["In", 0.7054, 0.0598, 0.7894], ["O", 0.4876, 0.9921, 0.6006], ["O", 0.1297, 0.5776, 0.7025], ["Mg", 0.5048, 0.8521, 0.9442], ["O", 0.4909, 0.1485, 0.6454], ["Mg", 0.1279, 0.4156, 0.7174], ["O", 0.7716, 0.9391, 0.704], ["O", 0.4626, 0.7753, 0.7377], ["N", 0.8258, 0.6441, 0.9612], ["O", 0.0031, 0.2448, 0.6983], ["N", 0.8367, 0.3153, 0.6508], ["Mg", 0.5012, 0.3148, 0.6214], ["Mg", 0.8173, 0.4718, 0.6214], ["In", 0.832, 0.0298, 0.9455], ["N", 0.8714, 0.5261, 0.8133], ["O", 0.0056, 0.6477, 0.6478], ["Mg", 0.484, 0.7827, 0.8877], ["O", 0.3486, 0.354, 0.9183], ["O", 0.3578, 0.9693, 0.7052], ["O", 0.6592, 0.3363, 0.9303], ["O", 0.5073, 0.4971, 0.9636], ["Mg", 0.4248, 0.4758, 0.8867], ["In", 0.7961, 0.1009, 0.8872], ["In", 0.045, 0.8097, 0.8923], ["N", 0.6658, 0.4688, 0.6511], ["In", 0.5168, 0.1363, 0.7277], ["O", 0.4917, 0.4764, 0.6008], ["O", 0.8342, 0.8013, 0.6527], ["N", 0.6886, 0.2076, 0.8162], ["In", 0.6786, 0.6739, 0.9417], ["O", 0.1846, 0.99, 0.644], ["O", 0.5354, 0.6592, 0.9133], ["O", 0.3497, 0.3367, 0.8548]]}, "structure_after_r2scan": {"lattice_angstrom": [[9.567, 5.524, 0.0], [-9.567, 5.524, 0.0], [0.0, 0.0, 49.811]], "sites_fractional": [["Ga", 0.9969, 0.4955, 0.5617], ["Ga", 0.1679, 0.8317, 0.5627], ["Ga", 1.0, 0.9973, 0.5641], ["Ga", 0.1677, 0.3304, 0.5634], ["Ga", 0.3346, 0.6635, 0.564], ["Ga", 0.3332, 0.1659, 0.5633], ["Ga", 0.5002, 0.4953, 0.563], ["Ga", 0.6689, 0.8304, 0.5645], ["Ga", 0.4999, 0.9966, 0.5642], ["Ga", 0.6659, 0.3281, 0.5635], ["Ga", 0.8348, 0.6646, 0.5643], ["Ga", 0.83, 0.1601, 0.5623], ["N", 0.1672, 0.6637, 0.5508], ["N", 0.3337, 0.9983, 0.5505], ["N", 0.1656, 0.1641, 0.5505], ["N", 0.3337, 0.4973, 0.5507], ["N", 0.5008, 0.8298, 0.5513], ["N", 0.5006, 0.3302, 0.5501], ["N", 0.6665, 0.6631, 0.5507], ["N", 0.8342, 0.9963, 0.5503], ["N", 0.6654, 0.1622, 0.5501], ["N", 0.8315, 0.4963, 0.55], ["N", 0.0017, 0.8322, 0.5506], ["N", 0.9996, 0.329, 0.5506], ["Ga", 0.1672, 0.6667, 0.5113], ["Ga", 0.3338, 0.0002, 0.5114], ["Ga", 0.1663, 0.1661, 0.5114], ["Ga", 0.3336, 0.4998, 0.5114], ["Ga", 0.5005, 0.8331, 0.5119], ["Ga", 0.5003, 0.333, 0.5112], ["Ga", 0.6669, 0.6665, 0.5116], ["Ga", 0.8335, 0.9991, 0.5114], ["Ga", 0.6662, 0.1661, 0.5112], ["Ga", 0.8325, 0.4997, 0.5112], ["Ga", 0.0, 0.8334, 0.5115], ["Ga", 0.0, 0.3324, 0.5112], ["N", 0.0, 0.5, 0.4983], ["N", 0.1667, 0.8333, 0.4983], ["N", 0.0, 0.0, 0.4983], ["N", 0.1667, 0.3333, 0.4983], ["N", 0.3333, 0.6667, 0.4983], ["N", 0.3333, 0.1667, 0.4983], ["N", 0.5, 0.5, 0.4983], ["N", 0.6667, 0.8333, 0.4983], ["N", 0.5, 0.0, 0.4983], ["N", 0.6667, 0.3333, 0.4983], ["N", 0.8333, 0.6667, 0.4983], ["N", 0.8333, 0.1667, 0.4983], ["Ga", 0.0, 0.5, 0.459], ["Ga", 0.1667, 0.8333, 0.459], ["Ga", 0.0, 0.0, 0.459], ["Ga", 0.1667, 0.3333, 0.459], ["Ga", 0.3333, 0.6667, 0.459], ["Ga", 0.3333, 0.1667, 0.459], ["Ga", 0.5, 0.5, 0.459], ["Ga", 0.6667, 0.8333, 0.459], ["Ga", 0.5, 0.0, 0.459], ["Ga", 0.6667, 0.3333, 0.459], ["Ga", 0.8333, 0.6667, 0.459], ["Ga", 0.8333, 0.1667, 0.459], ["N", 0.1667, 0.6667, 0.4461], ["N", 0.3333, 1.0, 0.4461], ["N", 0.1667, 0.1667, 0.4461], ["N", 0.3333, 0.5, 0.4461], ["N", 0.5, 0.8333, 0.4461], ["N", 0.5, 0.3333, 0.4461], ["N", 0.6667, 0.6667, 0.4461], ["N", 0.8333, 1.0, 0.4461], ["N", 0.6667, 0.1667, 0.4461], ["N", 0.8333, 0.5, 0.4461], ["N", 0.0, 0.8333, 0.4461], ["N", 1.0, 0.3333, 0.4461], ["Ga", 0.1667, 0.6667, 0.4069], ["Ga", 0.3333, 1.0, 0.4069], ["Ga", 0.1667, 0.1667, 0.4069], ["Ga", 0.3333, 0.5, 0.4069], ["Ga", 0.5, 0.8333, 0.4069], ["Ga", 0.5, 0.3333, 0.4069], ["Ga", 0.6667, 0.6667, 0.4069], ["Ga", 0.8333, 1.0, 0.4069], ["Ga", 0.6667, 0.1667, 0.4069], ["Ga", 0.8333, 0.5, 0.4069], ["Ga", 0.0, 0.8333, 0.4069], ["Ga", 1.0, 0.3333, 0.4069], ["N", 0.0, 0.5, 0.394], ["N", 0.1667, 0.8333, 0.394], ["N", 0.0, 0.0, 0.394], ["N", 0.1667, 0.3333, 0.394], ["N", 0.3333, 0.6667, 0.394], ["N", 0.3333, 0.1667, 0.394], ["N", 0.5, 0.5, 0.394], ["N", 0.6667, 0.8333, 0.394], ["N", 0.5, 0.0, 0.394], ["N", 0.6667, 0.3333, 0.394], ["N", 0.8333, 0.6667, 0.394], ["N", 0.8333, 0.1667, 0.394], ["Ga", 0.0, 0.5, 0.3547], ["Ga", 0.1667, 0.8333, 0.3547], ["Ga", 0.0, 0.0, 0.3547], ["Ga", 0.1667, 0.3333, 0.3547], ["Ga", 0.3333, 0.6667, 0.3547], ["Ga", 0.3333, 0.1667, 0.3547], ["Ga", 0.5, 0.5, 0.3547], ["Ga", 0.6667, 0.8333, 0.3547], ["Ga", 0.5, 0.0, 0.3547], ["Ga", 0.6667, 0.3333, 0.3547], ["Ga", 0.8333, 0.6667, 0.3547], ["Ga", 0.8333, 0.1667, 0.3547], ["N", 0.1667, 0.6667, 0.3419], ["N", 0.3333, 1.0, 0.3419], ["N", 0.1667, 0.1667, 0.3419], ["N", 0.3333, 0.5, 0.3419], ["N", 0.5, 0.8333, 0.3419], ["N", 0.5, 0.3333, 0.3419], ["N", 0.6667, 0.6667, 0.3419], ["N", 0.8333, 1.0, 0.3419], ["N", 0.6667, 0.1667, 0.3419], ["N", 0.8333, 0.5, 0.3419], ["N", 0.0, 0.8333, 0.3419], ["N", 1.0, 0.3333, 0.3419], ["H", 0.3333, 1.0, 0.3214], ["H", 0.1667, 0.1667, 0.3214], ["H", 0.3333, 0.5, 0.3214], ["H", 0.5, 0.8333, 0.3214], ["H", 0.6667, 0.6667, 0.3214], ["H", 0.6667, 0.1667, 0.3214], ["H", 0.8333, 0.5, 0.3214], ["H", 0.0, 0.8333, 0.3214], ["H", 1.0, 0.3333, 0.3214], ["Ga", 0.0036, 0.5025, 0.999], ["Ga", 0.1622, 0.8346, 0.998], ["Ga", 0.0023, 0.0086, 0.9971], ["Ga", 0.17, 0.3367, 0.9996], ["Ga", 0.334, 0.6689, 0.9993], ["Ga", 0.3322, 0.1688, 0.9987], ["Ga", 0.5038, 0.5055, 0.0007], ["Ga", 0.6678, 0.8387, 0.001], ["Ga", 0.4956, 0.0042, 0.9996], ["Ga", 0.6689, 0.3359, 0.0074], ["Ga", 0.8321, 0.6678, 0.9984], ["Ga", 0.832, 0.1736, 0.0004], ["N", 0.1679, 0.6693, 0.0121], ["N", 0.33, 0.0026, 0.0126], ["N", 0.1689, 0.1706, 0.0123], ["N", 0.3362, 0.5042, 0.0127], ["N", 0.4987, 0.8376, 0.0122], ["N", 0.5002, 0.336, 0.0128], ["N", 0.668, 0.6713, 0.0131], ["N", 0.835, 0.0056, 0.0126], ["N", 0.6617, 0.1661, 0.0143], ["N", 0.8376, 0.5029, 0.013], ["N", 0.9973, 0.8377, 0.0121], ["N", 0.0042, 0.3385, 0.0131], ["Ga", 0.1671, 0.6676, 0.0515], ["Ga", 0.3323, 0.9999, 0.0515], ["Ga", 0.1661, 0.1665, 0.0515], ["Ga", 0.333, 0.5006, 0.0519], ["Ga", 0.4995, 0.8337, 0.0518], ["Ga", 0.4976, 0.333, 0.0528], ["Ga", 0.6676, 0.6677, 0.0521], ["Ga", 0.8347, 0.0006, 0.0517], ["Ga", 0.6659, 0.1644, 0.0533], ["Ga", 0.8366, 0.5029, 0.0527], ["Ga", 0.0001, 0.8349, 0.0511], ["Ga", 0.0011, 0.3344, 0.0519], ["N", 0.0, 0.5, 0.065], ["N", 0.1667, 0.8333, 0.065], ["N", 0.0, 0.0, 0.065], ["N", 0.1667, 0.3333, 0.065], ["N", 0.3333, 0.6667, 0.065], ["N", 0.3333, 0.1667, 0.065], ["N", 0.5, 0.5, 0.065], ["N", 0.6667, 0.8333, 0.065], ["N", 0.5, 0.0, 0.065], ["N", 0.6667, 0.3333, 0.065], ["N", 0.8333, 0.6667, 0.065], ["N", 0.8333, 0.1667, 0.065], ["Ga", 0.0, 0.5, 0.1043], ["Ga", 0.1667, 0.8333, 0.1043], ["Ga", 0.0, 0.0, 0.1043], ["Ga", 0.1667, 0.3333, 0.1043], ["Ga", 0.3333, 0.6667, 0.1043], ["Ga", 0.3333, 0.1667, 0.1043], ["Ga", 0.5, 0.5, 0.1043], ["Ga", 0.6667, 0.8333, 0.1043], ["Ga", 0.5, 0.0, 0.1043], ["Ga", 0.6667, 0.3333, 0.1043], ["Ga", 0.8333, 0.6667, 0.1043], ["Ga", 0.8333, 0.1667, 0.1043], ["N", 0.1667, 0.6667, 0.1171], ["N", 0.3333, 1.0, 0.1171], ["N", 0.1667, 0.1667, 0.1171], ["N", 0.3333, 0.5, 0.1171], ["N", 0.5, 0.8333, 0.1171], ["N", 0.5, 0.3333, 0.1171], ["N", 0.6667, 0.6667, 0.1171], ["N", 0.8333, 1.0, 0.1171], ["N", 0.6667, 0.1667, 0.1171], ["N", 0.8333, 0.5, 0.1171], ["N", 0.0, 0.8333, 0.1171], ["N", 1.0, 0.3333, 0.1171], ["Ga", 0.1667, 0.6667, 0.1564], ["Ga", 0.3333, 1.0, 0.1564], ["Ga", 0.1667, 0.1667, 0.1564], ["Ga", 0.3333, 0.5, 0.1564], ["Ga", 0.5, 0.8333, 0.1564], ["Ga", 0.5, 0.3333, 0.1564], ["Ga", 0.6667, 0.6667, 0.1564], ["Ga", 0.8333, 1.0, 0.1564], ["Ga", 0.6667, 0.1667, 0.1564], ["Ga", 0.8333, 0.5, 0.1564], ["Ga", 0.0, 0.8333, 0.1564], ["Ga", 1.0, 0.3333, 0.1564], ["N", 0.0, 0.5, 0.1693], ["N", 0.1667, 0.8333, 0.1693], ["N", 0.0, 0.0, 0.1693], ["N", 0.1667, 0.3333, 0.1693], ["N", 0.3333, 0.6667, 0.1693], ["N", 0.3333, 0.1667, 0.1693], ["N", 0.5, 0.5, 0.1693], ["N", 0.6667, 0.8333, 0.1693], ["N", 0.5, 0.0, 0.1693], ["N", 0.6667, 0.3333, 0.1693], ["N", 0.8333, 0.6667, 0.1693], ["N", 0.8333, 0.1667, 0.1693], ["Ga", 0.0, 0.5, 0.2086], ["Ga", 0.1667, 0.8333, 0.2086], ["Ga", 0.0, 0.0, 0.2086], ["Ga", 0.1667, 0.3333, 0.2086], ["Ga", 0.3333, 0.6667, 0.2086], ["Ga", 0.3333, 0.1667, 0.2086], ["Ga", 0.5, 0.5, 0.2086], ["Ga", 0.6667, 0.8333, 0.2086], ["Ga", 0.5, 0.0, 0.2086], ["Ga", 0.6667, 0.3333, 0.2086], ["Ga", 0.8333, 0.6667, 0.2086], ["Ga", 0.8333, 0.1667, 0.2086], ["N", 0.1667, 0.6667, 0.2214], ["N", 0.3333, 1.0, 0.2214], ["N", 0.1667, 0.1667, 0.2214], ["N", 0.3333, 0.5, 0.2214], ["N", 0.5, 0.8333, 0.2214], ["N", 0.5, 0.3333, 0.2214], ["N", 0.6667, 0.6667, 0.2214], ["N", 0.8333, 1.0, 0.2214], ["N", 0.6667, 0.1667, 0.2214], ["N", 0.8333, 0.5, 0.2214], ["N", 0.0, 0.8333, 0.2214], ["N", 1.0, 0.3333, 0.2214], ["H", 0.3333, 1.0, 0.2419], ["H", 0.1667, 0.1667, 0.2419], ["H", 0.3333, 0.5, 0.2419], ["H", 0.5, 0.8333, 0.2419], ["H", 0.6667, 0.6667, 0.2419], ["H", 0.6667, 0.1667, 0.2419], ["H", 0.8333, 0.5, 0.2419], ["H", 0.0, 0.8333, 0.2419], ["H", 1.0, 0.3333, 0.2419], ["O", 0.3886, 0.6279, 0.8686], ["In", 0.6679, 0.8192, 0.6731], ["In", 0.201, 0.4351, 0.7709], ["Mg", 0.337, 0.0132, 0.6173], ["O", 0.6591, 0.0161, 0.9198], ["O", 0.1465, 0.4791, 0.6476], ["Mg", 0.8558, 0.5112, 0.9397], ["In", 0.5515, 0.6822, 0.7943], ["In", 0.3379, 0.4937, 0.6254], ["N", 0.844, 0.6603, 0.6017], ["Mg", 0.1626, 0.9125, 0.8255], ["N", 0.5476, 0.8807, 0.7998], ["O", 0.3321, 0.1714, 0.6001], ["O", 0.8514, 0.0579, 0.8185], ["In", 0.8775, 0.3813, 0.8368], ["Mg", 0.8408, 0.6468, 0.6703], ["In", 0.9977, 0.0826, 0.7215], ["O", 0.545, 0.4089, 0.8027], ["N", 0.8192, 0.197, 0.9642], ["In", 0.1603, 0.1737, 0.9298], ["Mg", 0.0051, 0.3302, 0.9493], ["O", 0.318, 0.6436, 0.6014], ["In", 0.6529, 0.1349, 0.6254], ["N", 0.314, 0.3126, 0.6539], ["N", 0.4843, 0.2878, 0.7018], ["N", 0.0969, 0.4665, 0.8485], ["Mg", 0.1685, 0.1581, 0.6221], ["O", 0.6589, 0.8408, 0.9632], ["In", 0.5166, 0.0883, 0.8384], ["In", 0.2832, 0.6803, 0.8407], ["O", 0.365, 0.8332, 0.9157], ["Mg", 0.7083, 0.7271, 0.8821], ["Mg", 0.4878, 0.624, 0.728], ["In", 0.3548, 0.2299, 0.7959], ["O", 0.0254, 0.6095, 0.9093], ["Mg", 0.6888, 0.8924, 0.7377], ["In", 0.6724, 0.6582, 0.6208], ["N", 0.19, 0.7188, 0.7557], ["O", 0.0193, 0.4075, 0.7483], ["Mg", 0.3491, 0.5012, 0.9454], ["O", 0.4898, 0.0149, 0.9622], ["Mg", 0.5552, 0.4847, 0.8397], ["O", 0.1665, 0.3261, 0.6011], ["N", 0.2252, 0.0277, 0.9046], ["In", 0.3362, 0.1214, 0.6733], ["O", 0.8468, 0.5628, 0.7558], ["O", 0.3894, 0.1757, 0.758], ["In", 0.3061, 0.2516, 0.7289], ["O", 0.9877, 0.4861, 0.5994], ["N", 0.1735, 0.2519, 0.7956], ["O", 0.6845, 0.2232, 0.7591], ["Mg", 0.7355, 0.6149, 0.7345], ["N", 0.665, 0.6977, 0.8312], ["Mg", 0.8374, 0.9963, 0.6221], ["In", 0.3002, 0.7921, 0.7193], ["N", 0.1551, 0.8378, 0.9607], ["In", 0.2176, 0.3863, 0.8308], ["O", 0.0096, 0.5032, 0.9609], ["Mg", 0.134, 0.2999, 0.6672], ["Mg", 0.9801, 0.8343, 0.9479], ["O", 0.6914, 0.8333, 0.6009], ["Mg", 0.9961, 0.5658, 0.7311], ["In", 0.0376, 0.6858, 0.7835], ["O", 0.9919, 0.1598, 0.6449], ["O", 0.0126, 0.8754, 0.7979], ["O", 0.4173, 0.8971, 0.8599], ["In", 0.183, 0.6913, 0.9405], ["O", 0.4953, 0.1727, 0.8766], ["N", 0.0017, 0.2311, 0.9119], ["O", 0.862, 0.7901, 0.9106], ["O", 0.6415, 0.7006, 0.7556], ["Mg", 0.6555, 0.3504, 0.8893], ["O", 0.3261, 0.0972, 0.8298], ["Mg", 0.0114, 0.5175, 0.672], ["O", 0.8651, 0.5314, 0.6981], ["Mg", 0.3148, 0.0061, 0.9456], ["O", 0.344, 0.6678, 0.9609], ["O", 0.0199, 0.8217, 0.8533], ["O", 0.1792, 0.351, 0.9624], ["O", 0.217, 0.7811, 0.8137], ["In", 0.6907, 0.3338, 0.6795], ["O", 0.6389, 0.6329, 0.7029], ["N", 0.5187, 0.6366, 0.6512], ["N", 0.8588, 0.068, 0.7564], ["O", 0.6991, 0.9075, 0.8726], ["In", 0.7157, 0.3935, 0.7861], ["O", 0.1787, 0.8325, 0.6009], ["O", 0.0052, 0.0018, 0.6017], ["O", 0.6639, 0.3197, 0.6004], ["Mg", 0.846, 0.2387, 0.7371], ["O", 0.8223, 0.1476, 0.5997], ["Mg", 0.6887, 0.8951, 0.8334], ["O", 0.7001, 0.9992, 0.6509], ["O", 0.6259, 0.511, 0.8777], ["In", 0.0305, 0.4227, 0.8894], ["Mg", 0.3233, 0.1782, 0.8689], ["In", 0.1569, 0.6518, 0.6203], ["In", 0.983, 0.0554, 0.7895], ["In", 0.0067, 0.8342, 0.624], ["In", 0.8568, 0.7143, 0.8251], ["Mg", 0.3788, 0.98, 0.8913], ["In", 0.9864, 0.3161, 0.6207], ["In", 0.4991, 0.4632, 0.6757], ["Mg", 0.3425, 0.7775, 0.7855], ["Mg", 0.8258, 0.1403, 0.6775], ["Mg", 0.6548, 0.167, 0.9428], ["N", 0.8133, 0.31, 0.8778], ["N", 0.0031, 0.0204, 0.9583], ["Mg", 0.4861, 0.343, 0.9418], ["O", 0.3451, 0.1808, 0.9614], ["N", 0.3103, 0.4426, 0.7344], ["O", 0.7132, 0.1927, 0.7053], ["N", 0.3251, 0.5756, 0.8028], ["In", 0.7131, 0.082, 0.7891], ["O", 0.4894, 0.998, 0.6007], ["O", 0.146, 0.5998, 0.7019], ["Mg", 0.5034, 0.856, 0.944], ["O", 0.4913, 0.1565, 0.6451], ["Mg", 0.1433, 0.4376, 0.717], ["O", 0.7976, 0.9624, 0.7028], ["O", 0.4934, 0.8016, 0.7232], ["N", 0.8243, 0.648, 0.9612], ["O", 0.0109, 0.2638, 0.6989], ["N", 0.8286, 0.3237, 0.6499], ["Mg", 0.5032, 0.318, 0.6202], ["Mg", 0.8212, 0.4797, 0.6199], ["In", 0.8294, 0.0327, 0.9452], ["N", 0.8834, 0.5453, 0.8119], ["O", 0.0074, 0.6558, 0.6471], ["Mg", 0.4956, 0.8048, 0.8879], ["O", 0.3502, 0.3635, 0.9179], ["O", 0.36, 0.9915, 0.7056], ["O", 0.6599, 0.3436, 0.9306], ["O", 0.5057, 0.502, 0.9635], ["Mg", 0.4308, 0.4941, 0.8871], ["In", 0.8015, 0.1141, 0.8868], ["In", 0.0496, 0.8259, 0.8932], ["N", 0.6707, 0.4775, 0.6497], ["In", 0.5261, 0.1513, 0.7287], ["O", 0.4958, 0.4828, 0.6006], ["O", 0.8361, 0.8057, 0.652], ["N", 0.6922, 0.2269, 0.8157], ["In", 0.6768, 0.6786, 0.9423], ["O", 0.1874, 0.998, 0.6443], ["O", 0.5443, 0.675, 0.9127], ["O", 0.3574, 0.3576, 0.8546]]}, "definitions": "The barrier for holes is the channel's valence edge less the insulator's, and that for electrons is the insulator's conduction edge less the channel's. By our own rule, the glass's valence edge passes over one filled level for every 20 anions, which in oxides usually puts it 0.2 to 0.7 eV under the highest, and with nitrogen can put it further. Its conduction edge passes over up to as many empty levels that are spread over fewer than ten atoms.", "run_times": ["r²SCAN and HSE06 on the channel's crystal (4 atoms): 11 s on 16 vCPUs (Intel Xeon).", "melt, quench and vibrations of the glass with PET-MAD, 6 runs (129 atoms): 2,759 to 9,481 s each on 4 vCPUs (AMD EPYC).", "r²SCAN relaxation of the glass in the DFT code, with no result, 2 runs: 145 to 755 s each on 16 vCPUs (AMD EPYC).", "r²SCAN relaxation of the glass in the DFT code, 4 runs (129 atoms): 203 to 633 s each on 16 vCPUs (AMD EPYC, Intel Xeon).", "levels of the glass in the DFT code, once with HSE06 and twice with dielectric-dependent PBE0, 4 runs (129 atoms): 451 to 927 s each on 16 vCPUs (AMD EPYC, Intel Xeon).", "melt and quench of the insulator on the channel with PET-MAD, 10 runs (314 atoms): 1,053 to 3,065 s each on 16 vCPUs (AMD EPYC, Intel Xeon).", "r²SCAN relaxation of the stack in the DFT code, 10 runs (404 atoms): 424 to 1,128 s each on 16 vCPUs (AMD EPYC, Intel Xeon)."]}